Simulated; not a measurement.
{"formula": "BiTiTaO6", "space_group": "P-31c", "property": "surface energy and band edges", "of": {"face": "(1 0 -1 0)", "termination": "Ti (out of TiTa), with half a plane of O at 0.16 Å, half a plane of O at 1.34 Å, Ta (out of TiTa) at 1.51 Å and Bi2O4 at 3.01 Å beneath it as cut"}, "method": {"name": "r²SCAN on a slab, with HSE06 for the band edges that are marked so", "program": "dft", "known_error": "In our tests on ten faces, ionisation energies were on average 0.4 eV off in HSE06 and 0.8 in r²SCAN, and up to 1.1 and 1.7 too low (MgO), and seven faces' affinities 0.3 and 0.4 eV off on average, and up to 0.9 and 1.2; the surface energy is untested."}, "notes": ["The cut isn't flat, but goes round some atoms.", "The cut breaks 7.7 Bi–O (2.38 Å) and 7.7 Ti–O (1.96 Å) bonds per nm², for the two new faces together.", "The slab is bare and stoichiometric. A learned potential (PET-OMat) chose its cut and starting positions, from which r²SCAN relaxed it, with its middle held. A reconstruction may have been missed.", "The remaining notes are on the crystal's structure and ground state.", "With spin–orbit coupling a gap in r²SCAN is usually too narrow, so it needn't be nearer the real one than the gap without."], "structure": {"cell": {"a": 5.217, "c": 9.897}, "sites": [["Bi", "2b", 0, 0, 0], ["Ti", "2c", "1/3", "2/3", 0.25], ["Ta", "2d", "2/3", "1/3", 0.25], ["O", "12i", 0.0032, 0.3707, 0.1413]], "relaxed_in": "r²SCAN", "starting_structure": "a calculated one from the Alexandria database", "slab": {"atoms": 90, "thickness_A": 22.6, "surface_cell": {"a": 5.22, "b": 9.9, "gamma": 90.0}}}, "values": {"surface_energy_J_per_m2": 0.95, "ionisation_energy_eV": 5.51, "electron_affinity_eV": 3.4, "ionisation_energy_hse06_eV": 5.94, "electron_affinity_hse06_eV": 2.96, "gap_at_face_eV": 2.12, "tensile_surface_stress_averaged_over_directions_N_per_m": -0.8, "outer_atoms_move_out_from_slab_middle_A": {"Ti": -0.3}}, "ground_state": {"method": "r²SCAN", "program": "dft", "energy_above_hull_meV_per_atom": 21, "magnetic_order": "none"}, "notes_on_the_results": {"notes": ["The values leave out spin–orbit coupling, which takes the crystal's gap from 2.12 to 1.85 eV, and can move both band edges.", "Another cut of this face gives 0.95 J/m².", "The remaining notes are on the crystal's structure and ground state.", "Without spin–orbit coupling, a wide gap in r²SCAN of an oxide of Bi is typically within about 10% of the measured edge of absorption."]}, "run_times": {"this_property": ["The learned potential PET-OMat, first guess at the structure, which DFT may not use (18 atoms): 8 s on 4 vCPUs (AMD EPYC).", "The learned potential PET-OMat, screening and relaxations of candidate slabs, 3 runs (at most 128 atoms): from 2.3 min (1 face) to 12 min (13 faces) on 16 vCPUs (AMD EPYC), summing to 18 min.", "r²SCAN relaxation in a fixed cell, 8 runs (8 k-points, cell with vacuum): from 32 s (54 atoms, 8 steps) to 1.7 min (108 atoms, 8 steps) on 16 vCPUs, summing to 8.3 min.", "r²SCAN single point, 13 runs: from 11 s (36 atoms, 36 k-points) to 1.9 min (108 atoms, 8 k-points, cell with vacuum) on 16 vCPUs, summing to 6.9 min.", "r²SCAN single point, 2 runs (18 atoms): 13 s (64 k-points) and 16 s (72 k-points) on 4 vCPUs (Intel Xeon).", "r²SCAN single point with band energies, 4 runs (bands at 22 k-points, cell with vacuum): from 61 s (90 atoms, 12 k-points) to 1.9 min (108 atoms, 8 k-points) on 16 vCPUs (AMD EPYC), summing to 6.1 min.", "r²SCAN single point with band energies, 2 runs (18 atoms, 48 k-points, bands at 1 k-point): 6 s each on 4 vCPUs (Intel Xeon).", "HSE06 single point with band energies (18 atoms, 48 k-points, bands at 1 k-point): 15 s on 16 vCPUs (AMD EPYC).", "HSE06 single point, 4 runs (cell with vacuum): from 76 s (54 atoms, 6 k-points) to 1.9 min (72 atoms, 6 k-points) on 16 vCPUs, summing to 6.2 min.", "Together these used 12 vCPU-hours.", "These runs were for 4 cuts of its faces together."]}}